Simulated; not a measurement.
{"formula": "Ca2PaRh2", "space_group": "C2/c", "property": "Bader charges", "method": {"name": "r²SCAN, with Bader's analysis of the density", "program": "our DFT code", "known_error": "In our tests on over 100 crystals, our DFT code's and VASP's mean charges of an element differed by 0.01 e in the median, and by about 0.3 e at most, in perchlorates, where our DFT code's match a calculation with all the electrons."}, "notes": ["A Bader charge is not an oxidation state: in a salt it's usually smaller, and in an alloy it also counts how the atoms share the space.", "Our own script averages the atoms' charges, and gives any maximum of the density on a bond between two like atoms of a non-metal or metalloid to those atoms.", "Electrons between the atoms, as in an electride, count as an atom's unless the density has a maximum there.", "The values leave out spin–orbit coupling.", "The remaining notes are on the crystal's structure and ground state.", "Few compounds of Pa have been made, so a missing competing phase is likelier than usual.", "DFT can miss strong correlation in the 5f bands of protactinium, so the real states at the Fermi level may be quite different."], "structure": {"cell": {"a": 10.899, "b": 6.501, "c": 7.146, "beta": 97.35}, "sites": [["Ca", "8f", 0.1524, 0.1072, 0.1461], ["Pa", "4e", 0, 0.5711, 0.25], ["Rh", "8f", 0.1433, 0.3509, 0.5186]], "relaxed_in": "r²SCAN", "starting_structure": "a calculated one from the Alexandria database"}, "values": {"mean_charges_e": {"Ca": 1.31, "Pa": 0.9, "Rh": -1.76}, "mean_basin_volumes_Å3": {"Ca": 15.9, "Pa": 28.6, "Rh": 32.6}}, "ground_state": {"method": "r²SCAN", "program": "our DFT code", "energy_above_hull_meV_per_atom": 0, "magnetic_order": "none"}, "run_times": {"this_property": ["Our DFT code, r²SCAN single point with Bader charges (10 atoms, 384 k-points): 51 s on 16 vCPUs (Intel Xeon)."]}}